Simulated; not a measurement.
{"material": "amorphous B₅₈Si₂₀Al₁₆P₆ oxide", "family": "silicate glasses and oxynitrides", "design": {"base": "B", "second": "Si", "second_percent": 20, "third": "Al", "third_percent": 16, "fourth": "P", "fourth_percent": 6, "nitrogen": 0}, "nominal_atomic_percent": {"Al": 6.02, "B": 21.8, "O": 62.41, "P": 2.26, "Si": 7.52}, "method": "One cell of this glass, which learned potentials quenched from the melt and DFT then relaxed. One cell's values scatter about the glass's. Springs kept the hot anions from pairing. So fast a quench leaves more disorder than a real glass has, and the composition may really crystallise or unmix. VASP then calculated the cells in r²SCAN+rVV10 at one k-point, without spin. A cell counts as relaxed if no force is over 0.15 eV/Å. A learned potential proposes how the ions follow a strain or a field, and directions in which it slides are pinned. That can leave one cell's modulus a fifth too high. The moduli are Voigt's averages, an upper bound. Neighbours are counted within 1.32 times the cation's usual distance to its three nearest anions, and their means are over the cations. The mean bond length averages each kind of bond's median. The formation energy is from the elements' crystals and molecules, whose runs had their own cutoff and k-meshes, with no correction. The electrons' responses are plain r²SCAN's. The spectrum is of independent electrons on a finer mesh, with the empty bands raised by HSE06's shift. Tauc's line is fitted where α is 30,000 to 200,000 per cm, and no gap is given where it ends well below the cells' lowest transitions. The index is at 633 nm, from ε∞ in a finite field, with that spectrum's dispersion.", "check_against_measurements": {"summary": "Against measurements on dense films and bulk glasses of oxides and oxynitrides, this method's mean error, and its root-mean-square error in a change, were: density 1% low and 5% (45 cases); Young's modulus 18% low and 21% (29 cases); index 1% high and 3% (34 cases); dielectric constant κ 3% low and 37% (76 cases); Tauc gap 13% low and 23% (31 cases, and 1 with no value). Over amorphous materials of all sorts, they were 1% high and 2% for 50 bond lengths, and 1% high and 13% for 53 coordination numbers. No formation energy or thermal conductivity was compared.", "properties": {"density": {"bar": "met", "least_change_taken_as_resolved": "12%"}, "Young's modulus": {"bar": "missed, with an error in a change of 21% (23% among films), against a bar of 11% and 64% for predicting no change", "least_change_taken_as_resolved": "26%"}, "refractive index": {"bar": "missed, with an error in a change of 4.1% among films, against a bar of 3.5% and 19% for predicting no change", "least_change_taken_as_resolved": "7%"}, "dielectric constant κ": {"bar": "missed, with an error in a change of 37% (45% among films), against a bar of 15% and 90% for predicting no change", "least_change_taken_as_resolved": "57%"}, "Tauc gap": {"bar": "missed, with an error in a change of 23%, against a bar of 9% and 39% for predicting no change", "least_change_taken_as_resolved": "26%"}, "mean bond length": {"bar": "missed, with an error in a change of 2.7% among films, against a bar of 2% and 22% for predicting no change", "least_change_taken_as_resolved": "4%"}, "mean coordination number": {"bar": "missed, with an error in a change of 13% (15% among films), against a bar of 10% and 69% for predicting no change", "least_change_taken_as_resolved": "17%"}}}, "atoms_in_the_cell": {"Al": 6, "B": 22, "O": 61, "P": 2, "Si": 7}, "density_g_per_cm3": 2.04, "youngs_modulus_gpa": 38.88, "mean_coordination": 3.486, "mean_bond_length_angstrom": 1.509, "formation_energy_ev_per_atom": -2.688, "static_dielectric_constant": 4.064, "refractive_index": 1.473, "tauc_gap_ev": 7.452, "bulk_modulus_gpa": 33.622, "shear_modulus_gpa": 14.87, "electronic_dielectric_constant": 2.146, "hse06_gap_between_levels_at_gamma_ev": 6.987, "failures": [], "structure_from_the_learned_potential": {"cubic_cell_side_angstrom": 10.869, "positions_angstrom": {"Al": [[0.389, 0.051, 5.545], [5.182, 0.144, 0.188], [8.946, 0.305, 7.961], [1.805, 4.968, 10.662], [7.265, 4.444, 7.46], [5.577, 0.437, 8.159]], "B": [[3.987, 6.106, 1.303], [7.448, 6.841, 3.26], [9.106, 9.049, 10.185], [7.73, 2.279, 3.636], [1.948, 8.972, 1.12], [0.643, 2.246, 4.023], [4.333, 8.541, 1.362], [4.468, 4.046, 2.523], [7.352, 0.453, 2.273], [8.331, 4.483, 2.566], [1.598, 7.605, 7.036], [1.009, 8.8, 3.528], [1.688, 2.937, 8.866], [6.895, 9.735, 9.454], [5.042, 1.737, 1.756], [1.868, 0.578, 9.704], [6.693, 8.994, 2.054], [0.752, 4.021, 2.312], [9.952, 5.013, 6.423], [1.669, 5.144, 6.303], [6.572, 2.602, 9.723], [0.64, 6.476, 2.838]], "O": [[2.181, 10.287, 9.102], [9.48, 3.571, 9.807], [1.066, 7.418, 3.694], [4.391, 7.305, 1.865], [3.276, 9.165, 0.778], [9.917, 10.348, 6.655], [10.696, 1.45, 4.721], [7.659, 9.007, 10.258], [1.744, 0.162, 6.585], [8.043, 3.613, 3.541], [0.509, 6.119, 10.24], [4.048, 1.203, 1.038], [6.953, 7.724, 2.34], [7.222, 7.031, 4.581], [6.124, 1.514, 6.984], [4.754, 4.999, 1.608], [10.751, 6.877, 1.709], [7.16, 6.165, 7.235], [0.529, 2.878, 8.107], [8.214, 1.38, 2.715], [9.954, 1.026, 9.24], [9.531, 9.321, 8.781], [7.49, 2.473, 10.839], [1.518, 9.316, 2.34], [9.789, 1.847, 0.744], [8.803, 1.974, 7.421], [2.958, 6.07, 0.475], [6.522, 3.904, 6.023], [7.297, 10.517, 8.373], [5.687, 1.538, 9.702], [6.729, 3.633, 8.912], [6.873, 1.784, 4.53], [2.307, 1.765, 9.214], [9.616, 10.073, 0.216], [5.199, 2.867, 2.437], [8.152, 5.805, 2.697], [0.371, 4.723, 6.196], [9.269, 5.862, 5.629], [5.473, 9.355, 1.419], [0.23, 7.834, 7.154], [0.833, 5.182, 3.089], [3.571, 4.25, 3.502], [5.548, 9.95, 9.71], [1.097, 0.531, 10.867], [1.143, 3.962, 1.043], [6.207, 0.872, 1.577], [2.66, 4.289, 5.937], [4.423, 2.444, 5.221], [4.219, 10.55, 7.46], [7.557, 9.992, 2.388], [0.547, 9.557, 4.489], [1.127, 8.405, 0.157], [0.176, 2.968, 2.962], [8.86, 4.108, 1.293], [2.2, 4.111, 9.241], [8.556, 8.21, 6.51], [2.047, 6.353, 6.777], [9.24, 4.35, 7.452], [9.581, 7.73, 10.586], [1.998, 2.282, 4.305], [2.518, 8.566, 7.192]], "P": [[0.06, 7.271, 0.224], [8.913, 2.997, 0.239]], "Si": [[5.963, 2.441, 5.733], [9.809, 2.901, 8.262], [3.149, 3.29, 4.778], [7.97, 6.785, 6.013], [9.839, 8.802, 7.26], [10.367, 0.561, 10.726], [2.691, 10.159, 7.523]]}}, "structure_relaxed_by_dft": {"cubic_cell_side_angstrom": 10.998, "positions_angstrom": {"Al": [[0.643, 10.873, 5.963], [4.763, 0.483, 10.413], [9.106, 0.453, 7.898], [1.471, 4.996, 0.137], [7.453, 4.528, 7.256], [5.881, 0.305, 7.91]], "B": [[3.921, 5.94, 1.288], [7.726, 7.028, 3.065], [9.227, 9.152, 10.488], [7.407, 2.418, 3.177], [1.978, 8.781, 1.418], [0.754, 2.194, 4.409], [4.429, 8.359, 1.349], [4.308, 3.867, 2.513], [7.007, 0.571, 1.778], [8.187, 4.584, 2.236], [1.758, 7.776, 7.558], [1.264, 8.701, 3.942], [1.499, 3.159, 9.007], [7.082, 9.983, 9.581], [4.724, 1.713, 1.387], [2.125, 0.898, 9.979], [6.717, 9.163, 1.937], [0.613, 3.939, 2.638], [10.281, 5.257, 6.432], [1.918, 5.453, 6.548], [6.652, 2.656, 9.408], [0.553, 6.458, 3.241]], "O": [[3.134, 10.933, 9.581], [9.569, 3.614, 9.735], [1.113, 7.318, 4.122], [4.682, 7.045, 1.597], [3.232, 8.858, 0.91], [10.154, 10.366, 6.936], [0.092, 1.255, 5.1], [7.777, 9.28, 10.453], [1.814, 0.042, 7.228], [7.719, 3.754, 3.183], [0.142, 6.142, 10.89], [3.771, 1.52, 0.473], [7.288, 7.996, 2.243], [7.685, 7.229, 4.414], [6.489, 1.18, 6.597], [4.541, 4.707, 1.476], [10.748, 7.027, 2.216], [7.316, 6.205, 6.914], [0.511, 2.971, 8.053], [7.743, 1.673, 2.081], [10.124, 0.897, 9.221], [9.754, 9.022, 9.126], [7.575, 2.342, 10.491], [1.722, 9.112, 2.701], [9.86, 1.906, 0.532], [8.953, 2.118, 7.431], [2.683, 6.036, 0.811], [6.891, 3.723, 5.887], [7.574, 10.662, 8.425], [5.668, 1.674, 9.254], [6.854, 3.755, 8.704], [6.722, 1.807, 4.149], [2.232, 2.05, 9.32], [9.812, 10.252, 0.242], [4.789, 2.571, 2.413], [8.211, 5.906, 2.41], [0.601, 5.084, 6.458], [9.631, 6.029, 5.545], [5.418, 9.276, 1.518], [0.405, 7.97, 7.38], [0.678, 5.131, 3.371], [3.689, 4.283, 3.643], [5.728, 10.206, 9.675], [1.14, 0.532, 10.851], [0.935, 3.869, 1.342], [5.802, 0.81, 1.079], [2.883, 4.605, 6.098], [4.541, 2.602, 5.511], [4.446, 10.506, 7.384], [7.42, 10.338, 2.098], [1.044, 9.546, 4.934], [0.953, 8.419, 0.534], [0.172, 2.847, 3.348], [8.69, 4.094, 0.981], [1.731, 4.336, 9.576], [8.862, 8.236, 6.653], [2.328, 6.607, 7.151], [9.442, 4.537, 7.356], [9.495, 7.919, 0.272], [2.072, 2.473, 4.725], [2.576, 8.707, 8.136]], "P": [[10.822, 7.364, 0.706], [8.914, 2.971, 10.971]], "Si": [[6.15, 2.351, 5.583], [9.935, 3.139, 8.164], [3.285, 3.472, 5.018], [8.291, 6.929, 5.883], [10.051, 8.818, 7.576], [10.519, 0.569, 10.72], [2.99, 10.27, 7.97]]}}, "run_times": ["melt and quench on the learned potential PET-MAD-S 1.6 (with VASP's single points, to correct its pressure), 6 runs (98 to 101 atoms): 3,365 to 6,666 s each on 4 vCPUs (AMD EPYC, Intel Xeon).", "r²SCAN+rVV10 relaxation in VASP, 6 runs (98 to 101 atoms): 336 to 2,295 s each on 16 vCPUs (AMD EPYC, Intel Xeon).", "r²SCAN response to a field in VASP, 4 runs (98 to 101 atoms): 1,276 to 1,841 s each on 16 vCPUs (AMD EPYC).", "r²SCAN+rVV10 force constants in VASP, 4 runs (98 to 101 atoms): 421 to 746 s each on 16 vCPUs (AMD EPYC, Intel Xeon).", "r²SCAN+rVV10 elastic constants in VASP, 6 runs (98 to 101 atoms): 713 to 2,201 s each on 16 vCPUs (AMD EPYC).", "HSE06 levels in VASP, 4 runs (98 to 101 atoms): 115 to 181 s each on 16 vCPUs (AMD EPYC, Intel Xeon).", "r²SCAN optical spectrum in VASP, 4 runs (98 to 101 atoms): 588 to 1,001 s each on 16 vCPUs (AMD EPYC).", "r²SCAN response to a field in VASP (again, by damped steps, as the Born charges had missed their sum rule), 2 runs (98 to 101 atoms): 1,782 to 2,513 s each on 16 vCPUs (AMD EPYC)."]}